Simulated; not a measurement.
{"material": "amorphous As₄₀Sb₁₂S₄₈", "family": "chalcogenide glasses", "design": {"Ge": 0, "As": 40, "Sb": 12, "Si": 0, "Ga": 0, "chalcogens": {"S": 100}}, "nominal_atomic_percent": {"As": 40, "Sb": 12, "S": 48.0}, "method": "One small cell of this glass, which a learned potential quenched from the melt. r²SCAN-D3 in the DFT code relaxed the atoms without spin, in a cell whose volume the potential had set, and HSE06 was run on the result. A gap lies between a cell's highest filled and lowest empty levels at Γ. The gap without tail states leaves about four orbitals per hundred atoms out of each band. The formation energy is from the elements' crystals, with no correction. The quench is many orders of magnitude faster than any real melt's, and the glass has no hydrogen or pores, so a deposited film may be denser or lighter. This composition may crystallise or unmix when it is really melted. In tests r²SCAN-D3 lowered the potential's resting cells by 20 to 75 meV/atom, so the potential's structures are approximate. No glass with Sb and without Ge was compared with measurements. In such selenides this potential has given Sb four Se at 2.72 Å, where measured Ge–Ga–Sb–Se glasses have three at 2.58 Å, so this network may be its artefact.", "check_against_measurements": "None of these values has been checked against measurements.", "atoms_in_the_cell": {"As": 32, "S": 38, "Sb": 10}, "shows_crystalline_order": false, "formation_energy_ev_per_atom": -0.054, "r2scan_gap_ev": 0.206, "r2scan_gap_without_tail_states_ev": 1.711, "hse06_gap_ev": 0.321, "hse06_gap_without_tail_states_ev": 2.17, "relaxation": {"converged": true, "steps": 15, "energy_change_ev": -1.331, "largest_force_left_ev_per_angstrom": 0.042}, "structure_from_the_learned_potential": {"cubic_cell_side_angstrom": 13.074, "positions_angstrom": {"As": [[12.293, 3.88, 1.715], [8.25, 1.864, 3.023], [2.447, 5.968, 3.473], [1.33, 1.157, 1.893], [1.356, 9.748, 6.215], [3.554, 1.886, 10.855], [7.695, 5.288, 9.001], [11.895, 5.196, 8.332], [8.292, 2.726, 6.692], [1.199, 1.8, 11.866], [0.478, 7.492, 5.808], [3.662, 10.901, 10.74], [8.225, 8.763, 1.956], [6.252, 3.214, 9.58], [0.348, 7.325, 3.336], [0.714, 6.685, 9.194], [5.797, 9.574, 2.088], [12.243, 8.699, 8.839], [12.657, 12.799, 7.681], [5.938, 1.825, 0.46], [9.496, 11.845, 11.985], [10.45, 1.893, 5.693], [1.755, 9.27, 2.496], [5.066, 8.373, 12.293], [10.369, 7.211, 8.041], [12.59, 10.861, 4.891], [9.39, 3.357, 8.837], [12.333, 10.621, 11.846], [4.5, 1.669, 2.511], [4.647, 10.129, 8.524], [3.135, 9.524, 4.545], [7.563, 0.142, 1.361]], "S": [[11.335, 12.314, 10.692], [2.605, 6.492, 5.806], [7.936, 6.838, 3.088], [9.287, 0.732, 0.041], [0.407, 11.041, 2.807], [4.74, 0.466, 12.145], [4.559, 3.676, 6.778], [7.8, 5.932, 11.165], [10.623, 4.449, 3.195], [0.649, 1.6, 8.391], [6.189, 8.686, 9.26], [0.205, 12.936, 5.485], [6.225, 1.774, 4.201], [9.113, 10.041, 3.602], [1.84, 11.673, 9.676], [6.065, 11.078, 5.103], [4.126, 5.848, 10.317], [10.745, 6.952, 0.688], [7.904, 4.732, 5.79], [9.427, 0.392, 4.292], [10.55, 0.593, 7.541], [11.188, 8.879, 10.806], [10.488, 7.621, 5.852], [4.264, 12.514, 2.453], [12.305, 4.592, 6.272], [5.782, 12.074, 8.722], [12.23, 1.675, 2.255], [10.794, 10.781, 0.439], [8.074, 2.07, 10.186], [8.907, 10.542, 7.27], [0.557, 6.136, 11.383], [1.727, 3.886, 3.907], [1.121, 12.965, 0.01], [4.733, 7.7, 1.374], [11.18, 3.542, 12.812], [5.834, 10.376, 13.036], [2.923, 9.007, 11.684], [1.924, 2.965, 0.581]], "Sb": [[5.669, 4.346, 4.749], [7.342, 12.355, 6.752], [11.172, 5.795, 11.624], [3.838, 12.091, 4.849], [5.752, 4.679, 11.768], [1.896, 4.051, 6.371], [8.302, 8.835, 5.606], [9.101, 5.301, 1.481], [2.907, 0.536, 8.566], [5.236, 6.584, 8.283]]}}, "structure_relaxed_by_dft": {"cubic_cell_side_angstrom": 13.074, "positions_angstrom": {"As": [[12.243, 3.792, 1.576], [8.363, 1.705, 2.95], [2.504, 5.854, 3.046], [1.204, 0.902, 2.116], [1.677, 9.85, 6.219], [3.484, 1.871, 11.031], [7.457, 5.22, 9.156], [11.782, 5.233, 8.249], [8.298, 2.875, 6.686], [1.246, 1.539, 12.124], [0.715, 7.622, 5.857], [3.679, 10.856, 10.793], [8.177, 8.776, 1.859], [5.943, 3.199, 9.571], [0.607, 7.408, 3.312], [0.586, 6.645, 9.16], [5.778, 9.665, 1.902], [12.165, 8.694, 8.818], [12.64, 12.962, 7.759], [6.039, 1.91, 0.423], [9.488, 11.641, 12.059], [10.469, 2.046, 5.696], [1.781, 9.455, 2.514], [4.842, 8.086, 12.292], [10.336, 7.295, 7.918], [12.762, 10.938, 5.208], [9.215, 3.327, 8.983], [12.308, 10.49, 11.79], [4.519, 1.901, 2.428], [4.795, 10.086, 8.663], [3.299, 9.706, 4.424], [7.47, 0.038, 1.292]], "S": [[11.291, 12.311, 10.833], [2.722, 6.571, 6.086], [7.927, 6.846, 2.978], [9.232, 0.568, 13.068], [0.184, 10.983, 3.006], [4.876, 0.495, 12.159], [4.758, 3.92, 6.523], [7.453, 5.806, 11.324], [10.661, 4.372, 3.117], [0.696, 1.667, 8.607], [6.08, 8.536, 9.691], [0.308, 0.044, 5.631], [6.318, 1.988, 4.055], [9.201, 10.0, 3.455], [1.814, 11.64, 9.745], [6.15, 11.228, 5.234], [3.828, 5.534, 9.916], [10.651, 6.915, 0.608], [8.18, 4.837, 5.574], [9.359, 0.378, 4.434], [10.581, 0.891, 7.646], [11.071, 8.81, 10.766], [10.61, 7.777, 5.751], [4.321, 12.731, 2.399], [12.43, 4.783, 6.172], [6.022, 11.944, 8.965], [12.125, 1.612, 2.2], [10.902, 10.622, 0.469], [7.786, 1.893, 9.993], [9.111, 10.684, 7.046], [0.409, 6.045, 11.329], [1.599, 3.982, 3.892], [1.309, 12.678, 0.204], [4.598, 7.785, 1.562], [10.997, 3.529, 12.686], [6.023, 9.99, 12.692], [2.812, 8.937, 11.536], [2.098, 2.636, 0.859]], "Sb": [[5.904, 4.538, 4.577], [7.426, 12.445, 6.929], [11.061, 5.767, 11.563], [3.96, 12.27, 4.796], [5.301, 4.62, 11.75], [1.854, 4.261, 6.378], [8.418, 8.882, 5.497], [9.099, 5.226, 1.437], [2.92, 0.541, 8.732], [5.187, 6.651, 8.256]]}}, "run_times": ["a learned potential's quench at 0.5 K/ps in LAMMPS, 4 melts to a run, 4 runs (400 atoms): 7,022 to 7,232 s each on 4 vCPUs (AMD EPYC).", "a learned potential's quench of 6 small cells in LAMMPS (81 atoms): 317 s on 4 vCPUs (AMD EPYC).", "r²SCAN-D3 relaxation, 6 runs (78 to 81 atoms): 113 to 317 s each on 16 vCPUs (AMD EPYC, Intel Xeon).", "r²SCAN-D3 single point, 6 runs (78 to 81 atoms): 7 to 13 s each on 16 vCPUs (AMD EPYC).", "HSE06 single point, 6 runs (78 to 81 atoms): 23 to 54 s each on 16 vCPUs (AMD EPYC, Intel Xeon)."]}